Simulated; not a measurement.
{"series": "Monolayers of SnS's type, with Si and X above, Ge and Te below", "what_changes": "the element X", "about": "These values are gathered from the members' own records, and the series may have further members that aren't given here. A pair of members is compared in the methods that have both. The methods disagree on it if two put it in opposite orders, each by more than any stated margin, and it's otherwise too close to tell if one is within that margin. Signs are counted likewise. A percentage is null where the mean size is within the margin. Agreement between methods doesn't show that they're right.", "quantities": [{"quantity": "the size of the polarisation along x, in pC/m", "methods_and_checks": ["Plane-wave PAW DFT in VASP, for free-standing layers with static nuclei, each in its method's own structure. Any values in HSE06 or the RPA are instead single points on the r²SCAN+rVV10 structures. Each layer's type of structure is assumed, and it may never have been made in that form. The layer has two puckered planes, in a rectangular cell of 4 atoms. Its polar shift is the metals' along x (armchair), against the chalcogens that they face across the layer. The barrier is the top of the path over the polar form, with that form's lattice held. A free lattice could instead turn its polar axis by way of the form with the shift along the diagonal, which lies far lower. Polarisations, energies and gaps weren't checked against measurements. r²SCAN+rVV10's polar displacements are 21% off those measured in bulk crystals."], "members": [{"member": "SiGeSeTe (Si and Se above, Ge and Te below)", "note": "In r²SCAN+rVV10, r²SCAN, PBEsol and LDA another form lies lower. In PBEsol and LDA its energies are single points with 20×20 k-points, which is finer than in most cases. Its own record lists a doubt.", "r²SCAN+rVV10": 507.0, "r²SCAN": 537.0, "PBEsol": 366.0, "HSE06": 501.0}, {"member": "SiGeTe₂ (Si and Te above, Ge and Te below)", "note": "In r²SCAN+rVV10, r²SCAN, PBEsol and LDA another form lies lower. In PBEsol and LDA its energies are single points with 20×20 k-points, which is finer than in most cases. Its own record lists a doubt.", "r²SCAN+rVV10": 427.0, "r²SCAN": 444.0, "PBEsol": 323.0, "HSE06": 416.0}], "agreement": {"margin": 2.0, "all methods": {"on_each_member's_sign": {"agree": 2, "disagree": 0}, "on_each_pair's_order": {"agree": 1, "disagree": 0}}, "r²SCAN against r²SCAN+rVV10": {"on_each_member's_sign": {"agree": 2, "disagree": 0}, "on_each_pair's_order": {"agree": 1, "disagree": 0}, "mean_difference": 23.5, "mean_absolute_difference_as_percent_of_the_mean_size": 5.0, "mean_absolute_difference_in_changes_between_members_as_percent_of_their_mean_size": 16.2}, "PBEsol against r²SCAN+rVV10": {"on_each_member's_sign": {"agree": 2, "disagree": 0}, "on_each_pair's_order": {"agree": 1, "disagree": 0}, "mean_difference": -122.0, "mean_absolute_difference_as_percent_of_the_mean_size": 26.2, "mean_absolute_difference_in_changes_between_members_as_percent_of_their_mean_size": 46.2}, "HSE06 against r²SCAN+rVV10": {"on_each_member's_sign": {"agree": 2, "disagree": 0}, "on_each_pair's_order": {"agree": 1, "disagree": 0}, "mean_difference": -8.5, "mean_absolute_difference_as_percent_of_the_mean_size": 1.8, "mean_absolute_difference_in_changes_between_members_as_percent_of_their_mean_size": 6.2}}}, {"quantity": "the barrier to uniform reversal with the lattice held, in meV per cell"}, {"quantity": "the energy with no polar shift over the polar form's, on that form's lattice, in meV per cell", "methods_and_checks": ["Plane-wave PAW DFT in VASP, for free-standing layers with static nuclei, each in its method's own structure. Any values in HSE06 or the RPA are instead single points on the r²SCAN+rVV10 structures. Each layer's type of structure is assumed, and it may never have been made in that form. The layer has two puckered planes, in a rectangular cell of 4 atoms. Its polar shift is the metals' along x (armchair), against the chalcogens that they face across the layer. The barrier is the top of the path over the polar form, with that form's lattice held. A free lattice could instead turn its polar axis by way of the form with the shift along the diagonal, which lies far lower. Polarisations, energies and gaps weren't checked against measurements. r²SCAN+rVV10's polar displacements are 21% off those measured in bulk crystals."], "members": [{"member": "SiGeSeTe (Si and Se above, Ge and Te below)", "note": "In r²SCAN+rVV10, r²SCAN, PBEsol and LDA another form lies lower. In PBEsol and LDA its energies are single points with 20×20 k-points, which is finer than in most cases. Its own record lists a doubt.", "r²SCAN+rVV10": 603.99, "r²SCAN": 950.26, "PBEsol": 123.56, "HSE06": 630.26}, {"member": "SiGeTe₂ (Si and Te above, Ge and Te below)", "note": "In r²SCAN+rVV10, r²SCAN, PBEsol and LDA another form lies lower. In PBEsol and LDA its energies are single points with 20×20 k-points, which is finer than in most cases. Its own record lists a doubt.", "r²SCAN+rVV10": 146.84, "r²SCAN": 211.1, "PBEsol": 25.66, "HSE06": 174.62}], "agreement": {"margin": 0.5, "all methods": {"on_each_member's_sign": {"agree": 2, "disagree": 0}, "on_each_pair's_order": {"agree": 1, "disagree": 0}}, "r²SCAN against r²SCAN+rVV10": {"on_each_member's_sign": {"agree": 2, "disagree": 0}, "on_each_pair's_order": {"agree": 1, "disagree": 0}, "mean_difference": 205.0, "mean_absolute_difference_as_percent_of_the_mean_size": 54.7, "mean_absolute_difference_in_changes_between_members_as_percent_of_their_mean_size": 61.7}, "PBEsol against r²SCAN+rVV10": {"on_each_member's_sign": {"agree": 2, "disagree": 0}, "on_each_pair's_order": {"agree": 1, "disagree": 0}, "mean_difference": -301.0, "mean_absolute_difference_as_percent_of_the_mean_size": 80.1, "mean_absolute_difference_in_changes_between_members_as_percent_of_their_mean_size": 78.6}, "HSE06 against r²SCAN+rVV10": {"on_each_member's_sign": {"agree": 2, "disagree": 0}, "on_each_pair's_order": {"agree": 1, "disagree": 0}, "mean_difference": 27.0, "mean_absolute_difference_as_percent_of_the_mean_size": 7.2, "mean_absolute_difference_in_changes_between_members_as_percent_of_their_mean_size": 0.3}}}, {"quantity": "the polar shift along x, in Å", "methods_and_checks": ["Plane-wave PAW DFT in VASP, for free-standing layers with static nuclei, each in its method's own structure. Any values in HSE06 or the RPA are instead single points on the r²SCAN+rVV10 structures. Each layer's type of structure is assumed, and it may never have been made in that form. The layer has two puckered planes, in a rectangular cell of 4 atoms. Its polar shift is the metals' along x (armchair), against the chalcogens that they face across the layer. The barrier is the top of the path over the polar form, with that form's lattice held. A free lattice could instead turn its polar axis by way of the form with the shift along the diagonal, which lies far lower. Polarisations, energies and gaps weren't checked against measurements. r²SCAN+rVV10's polar displacements are 21% off those measured in bulk crystals."], "members": [{"member": "SiGeSeTe (Si and Se above, Ge and Te below)", "note": "In r²SCAN+rVV10, r²SCAN, PBEsol and LDA another form lies lower. In PBEsol and LDA its energies are single points with 20×20 k-points, which is finer than in most cases. Its own record lists a doubt.", "r²SCAN+rVV10": 0.568, "r²SCAN": 0.694, "PBEsol": 0.322}, {"member": "SiGeTe₂ (Si and Te above, Ge and Te below)", "note": "In r²SCAN+rVV10, r²SCAN, PBEsol and LDA another form lies lower. In PBEsol and LDA its energies are single points with 20×20 k-points, which is finer than in most cases. Its own record lists a doubt.", "r²SCAN+rVV10": 0.355, "r²SCAN": 0.405, "PBEsol": 0.218}], "agreement": {"margin": 0.01, "all methods": {"on_each_member's_sign": {"agree": 2, "disagree": 0}, "on_each_pair's_order": {"agree": 1, "disagree": 0}}, "r²SCAN against r²SCAN+rVV10": {"on_each_member's_sign": {"agree": 2, "disagree": 0}, "on_each_pair's_order": {"agree": 1, "disagree": 0}, "mean_difference": 0.088, "mean_absolute_difference_as_percent_of_the_mean_size": 19.1, "mean_absolute_difference_in_changes_between_members_as_percent_of_their_mean_size": 35.7}, "PBEsol against r²SCAN+rVV10": {"on_each_member's_sign": {"agree": 2, "disagree": 0}, "on_each_pair's_order": {"agree": 1, "disagree": 0}, "mean_difference": -0.191, "mean_absolute_difference_as_percent_of_the_mean_size": 41.5, "mean_absolute_difference_in_changes_between_members_as_percent_of_their_mean_size": 51.2}}}, {"quantity": "the gap, in eV", "methods_and_checks": ["Plane-wave PAW DFT in VASP, for free-standing layers with static nuclei, each in its method's own structure. Any values in HSE06 or the RPA are instead single points on the r²SCAN+rVV10 structures. Each layer's type of structure is assumed, and it may never have been made in that form. The layer has two puckered planes, in a rectangular cell of 4 atoms. Its polar shift is the metals' along x (armchair), against the chalcogens that they face across the layer. The barrier is the top of the path over the polar form, with that form's lattice held. A free lattice could instead turn its polar axis by way of the form with the shift along the diagonal, which lies far lower. Polarisations, energies and gaps weren't checked against measurements. r²SCAN+rVV10's polar displacements are 21% off those measured in bulk crystals."], "members": [{"member": "SiGeSeTe (Si and Se above, Ge and Te below)", "note": "In r²SCAN+rVV10, r²SCAN, PBEsol and LDA another form lies lower. In PBEsol and LDA its energies are single points with 20×20 k-points, which is finer than in most cases. Its own record lists a doubt.", "r²SCAN+rVV10": 1.021, "r²SCAN": 1.446, "PBEsol": 0.522, "PBEsol with spin–orbit coupling": 0.49, "HSE06": 1.309}, {"member": "SiGeTe₂ (Si and Te above, Ge and Te below)", "note": "In r²SCAN+rVV10, r²SCAN, PBEsol and LDA another form lies lower. In PBEsol and LDA its energies are single points with 20×20 k-points, which is finer than in most cases. Its own record lists a doubt.", "r²SCAN+rVV10": 0.658, "r²SCAN": 0.752, "PBEsol": 0.407, "PBEsol with spin–orbit coupling": 0.382, "HSE06": 0.897}], "agreement": {"margin": 0.02, "all methods": {"on_each_member's_sign": {"agree": 2, "disagree": 0}, "on_each_pair's_order": {"agree": 1, "disagree": 0}}, "r²SCAN against r²SCAN+rVV10": {"on_each_member's_sign": {"agree": 2, "disagree": 0}, "on_each_pair's_order": {"agree": 1, "disagree": 0}, "mean_difference": 0.26, "mean_absolute_difference_as_percent_of_the_mean_size": 30.9, "mean_absolute_difference_in_changes_between_members_as_percent_of_their_mean_size": 91.2}, "PBEsol against r²SCAN+rVV10": {"on_each_member's_sign": {"agree": 2, "disagree": 0}, "on_each_pair's_order": {"agree": 1, "disagree": 0}, "mean_difference": -0.375, "mean_absolute_difference_as_percent_of_the_mean_size": 44.7, "mean_absolute_difference_in_changes_between_members_as_percent_of_their_mean_size": 68.3}, "PBEsol with spin–orbit coupling against r²SCAN+rVV10": {"on_each_member's_sign": {"agree": 2, "disagree": 0}, "on_each_pair's_order": {"agree": 1, "disagree": 0}, "mean_difference": -0.403, "mean_absolute_difference_as_percent_of_the_mean_size": 48.1, "mean_absolute_difference_in_changes_between_members_as_percent_of_their_mean_size": 70.2}, "HSE06 against r²SCAN+rVV10": {"on_each_member's_sign": {"agree": 2, "disagree": 0}, "on_each_pair's_order": {"agree": 1, "disagree": 0}, "mean_difference": 0.264, "mean_absolute_difference_as_percent_of_the_mean_size": 31.4, "mean_absolute_difference_in_changes_between_members_as_percent_of_their_mean_size": 13.5}}}]}